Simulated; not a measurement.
{"formula": "KLuW2O8", "space_group": "C2/c", "property": "relaxed structure and ground state", "method": {"name": "RPBE", "program": "dft", "in_general": "The crystal is relaxed with density functional theory in a plane-wave PAW code, using RPBE, a GGA functional, with spin. DFT starts from a learned potential's guess (PET-MAD or PET-OMat) where that lies near the starting structure, and from the starting structure too where the guess goes far. A few collinear magnetic orders are tried wherever a moment survives, and the relaxation keeps the starting symmetry unless such an order lowers it. All this is at 0 K, for perfectly ordered crystals, without zero-point energy, spin–orbit coupling, a Hubbard U or long-range dispersion forces."}, "structure": {"cell": {"a": 11.079, "b": 10.444, "c": 7.778, "beta": 131.74}, "sites": [["K", "4e", 0, 0.1998, 0.25], ["Lu", "4e", 0, 0.7765, 0.25], ["W", "8f", 0.195, 0.4961, 0.2342], ["O", "8f", 0.0158, 0.3912, 0.9571], ["O", "8f", 0.1401, 0.0935, 0.7046], ["O", "8f", 0.1904, 0.4224, 0.4371], ["O", "8f", 0.2073, 0.1473, 0.1145]], "relaxed_in": "RPBE", "starting_structure": "a measured one from the Crystallography Open Database", "before_relaxation": {"space_group": "C2/c", "cell": {"a": 10.591, "b": 10.245, "c": 7.5, "beta": 130.73}, "sites": [["K", "4e", 0, 0.201, 0.25], ["Lu", "4e", 0, 0.7718, 0.25], ["W", "8f", 0.1971, 0.4999, 0.2356], ["O", "8f", 0.0233, 0.3894, 0.9686], ["O", "8f", 0.1266, 0.083, 0.6891], ["O", "8f", 0.1901, 0.4232, 0.4421], ["O", "8f", 0.2212, 0.1588, 0.1218]]}}, "values": {"volume_Å3_per_atom": 13.99, "density_g_per_cm3": 7.02, "formation_energy_eV_per_atom": -2.382, "band_gap_eV": 3.63, "least_direct_gap_eV": 3.73, "magnetic_order": "none"}, "measured": ["Measured at an unlisted temperature: a = 10.591 Å, b = 10.245 Å, c = 7.500 Å and β = 130.73° (Wang et al., Crystal Growth & Design, 2005; COD 4505086). The relaxed volume is 8.9% larger. In the measured cell, the relaxed fractional coordinates put every atom within 0.17 Å of its measured place."], "notes_on_the_results": {"notes": ["Relaxed KLuW₂O₈: space group C2/c, 24 atoms in the primitive cell, 13.99 Å³ per atom, 7.02 g/cm³", "Neighbours: K has 12 O (10 at 2.81 to 3.15 and 2 at 3.56 Å) [2 more O at 4.02 Å]. Lu has 8 O (6 at 2.26 to 2.31 and 2 at 2.98 Å). W has 6 O (5 at 1.79 to 2.10 and 1 at 2.43 Å) [WO₆ octahedron, uneven bonds, angles 73 to 102°]. O1 has 2 W at 2.02 and 2.10 Å, 1 Lu at 2.31 Å and 1 K at 3.12 Å. O2 has 1 W at 1.81 Å, 1 Lu at 2.26 Å and 2 K at 2.97 and 3.56 Å. O3 has 2 W at 1.79 and 2.43 Å (134° apart) and 2 K at 2.81 and 2.86 Å. O4 has 1 W at 1.83 Å, 2 Lu at 2.30 and 2.98 Å and 1 K at 3.15 Å. The shortest W–W distance is 3.31 Å, Lu–W 3.69 Å, K–W 3.69 Å and K–Lu 3.90 Å.", "Formation energy: −2.382 eV per atom, from bcc K (space group Im-3m), hcp Lu (space group P6_3/mmc), bcc W (space group Im-3m) and O₂ molecules.", "Magnetism: no moments survive from a start with parallel spins.", "Band gap (RPBE): 3.63 eV, indirect, from the zone-boundary point k = (0, 1, 0) to Γ. The least direct gap is 3.73 eV, at a point near k = (0, 0.36, 0). Here k is in the reciprocal axes of the conventional cell."]}, "run_times": {"this_calculation": ["RPBE single point (24 atoms, 3×3×3 k-mesh, spin-polarised): 12 s on 4 vCPUs (AMD EPYC).", "RPBE single point (24 atoms, 5×5×5 k-mesh): 9 s on 16 vCPUs (Intel Xeon).", "RPBE relaxation (24 atoms, 3×3×3 k-mesh, 9 steps): 17 s on 4 vCPUs (AMD EPYC).", "RPBE single point with band energies (24 atoms, 3×3×3 k-mesh, bands at 74 k-points): 8 s on 16 vCPUs (AMD EPYC).", "RPBE single point with band energies, 2 runs (24 atoms, 3×3×3 k-mesh): 9 s (bands at 8 k-points) and 11 s (bands at 20 k-points) on 4 vCPUs (AMD EPYC).", "Together these used 7.8 vCPU-minutes."]}}